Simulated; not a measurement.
{"formula": "NiFeO3", "space_group": "R3", "property": "a calculation that gave no result", "of": {"calculation": "magnetocrystalline anisotropy", "settings": {"functional": "r2SCAN", "self-consistent": false}}, "method": {"name": "magnetocrystalline anisotropy, for the crystal as relaxed in r²SCAN+U (U = 2.4 eV on Ni and 2.5 eV on Fe)", "program": "dft"}, "notes": ["The remaining notes are on the crystal's structure and ground state.", "In our tests on oxides, the gap in r²SCAN with a U missed measured ones by 0.5 eV on average, and was about as often too wide as too narrow.", "r²SCAN+U can choose the wrong magnetic order, or give one to a crystal that really has none."], "caution": "The crystal's structure or ground state is in some doubt; see the notes after the results.", "structure": {"cell": {"a": 4.979, "c": 13.539}, "sites": [["Ni", "3a", 0, 0, 0], ["Ni", "3a", 0, 0, 0.2924], ["Fe", "3a", 0, 0, 0.5001], ["Fe", "3a", 0, 0, 0.7983], ["O", "9b", -0.002, 0.7036, 0.893], ["O", "9b", 0.0065, 0.367, 0.0662]], "relaxed_in": "r²SCAN+U (U = 2.4 eV on Ni and 2.5 eV on Fe)", "starting_structure": "a calculated one from the Materials Project"}, "ground_state": {"method": "r²SCAN+U", "program": "dft", "energy_above_hull_meV_per_atom": 93, "magnetic_order": "ferrimagnetic", "kind_of_order_is_decided_in_this_method": false}, "notes_on_the_results": {"notes": ["The anisotropy is not settled, since the spins' response to spin–orbit coupling comes out unstable. An unstable response may be the method's fault, or the calculated collinear order may be no minimum.", "The remaining notes are on the crystal's structure and ground state.", "The magnetic order is undecided, since the runs disagree on how the lowest states rank."]}, "run_times": {"this_calculation": ["r²SCAN single point with force-theorem magnetic anisotropy, stopped by an error, 3 runs (10 atoms, 196 k-points, spin-polarised): 30 to 49 s each on 16 vCPUs (AMD EPYC), summing to 2.1 min."]}}